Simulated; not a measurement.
{"formula": "CaPtZn2", "space_group": "Pnma", "property": "plasma frequency and Fermi velocity", "method": {"name": "r²SCAN", "program": "The DFT code and BoltzTraP2 26.3.1", "known_error": "In our tests on 28 metals, its plasma frequencies missed the measured ones by 13% in the median and were mostly too high, most of all in the magnets Fe and FeSn, at 1.7 and 2.6 times the measured."}, "notes": ["BoltzTraP2 interpolated the bands from 2052 irreducible k-points. The sums over the Fermi surface are at 300 K, without spin–orbit coupling. The plasma frequency is Drude's, unscreened. All electrons are taken to have one mean free path λ, which isn't calculated. Correlations that make electrons heavier are left out."], "structure": {"cell": {"a": 7.63, "b": 7.034, "c": 5.669}, "sites": [["Ca", "4c", 0.0392, 0.25, 0.1094], ["Pt", "4c", 0.3667, 0.25, 0.8527], ["Zn", "8d", 0.158, 0.0575, 0.5894]], "relaxed_in": "r²SCAN", "starting_structure": "a calculated one from the Open Quantum Materials Database"}, "values": {"plasma_frequency_eV": 3.68, "rms_fermi_velocity_1e5_m_per_s": 4.77, "resistivity_times_mean_free_path_1e-16_ohm_m2": 18.8, "lowest_plasma_frequency_eV": 3.0, "highest_plasma_frequency_eV": 4.52, "resistivity_times_mean_free_path_along_best_axis_1e-16_ohm_m2": 13.1, "resistivity_times_mean_free_path_along_worst_axis_1e-16_ohm_m2": 26.1}, "ground_state": {"method": "r²SCAN", "program": "dft", "energy_above_hull_meV_per_atom": 2, "magnetic_order": "none"}, "notes_on_the_results": {"notes": ["The plasma frequency is 4.52 eV along b, 3.36 along a and 3.00 along c, with a root mean square of 3.68. On their own k-mesh, these sums have 0.43 states per eV and atom at the Fermi level.", "The resistivity times λ is 13.1 × 10⁻¹⁶ Ω m² along b, 22.2 along a and 26.1 along c, with a harmonic mean of 18.8."]}, "run_times": {"this_property": ["r²SCAN single point with band energies, 10 runs (16 atoms, 160 k-points): from 16 s (bands at 54 k-points) to 61 s (bands at 1,026 k-points) on 16 vCPUs (AMD EPYC), summing to 5.9 min.", "BoltzTraP2, band interpolation and Boltzmann transport, 5 runs (16 atoms, 8 bands): from 4 s (54 irreducible k-points) to 22 s (2,052 irreducible k-points) on 4 vCPUs, summing to 40 s.", "Together these used 97 vCPU-minutes."]}}